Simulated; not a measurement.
{"what": "the S 2p, Si 2p and O 1s XPS lines at a defect", "defect": "a dangling bond on Si, backed by three O", "passivant": "SH", "place": "3.1 Å into the amorphous SiO₂ from interface 1, Si(001) under SiO₂", "stack": "SiO₂ on Si(001)", "series": ["XPS lines: one dangling bond's passivants (at H139, a dangling bond on Si, backed by three O) in a stack of SiO₂ on Si(001), by the passivant", "XPS lines: SH on the dangling bonds in a stack of SiO₂ on Si(001)"], "model": "The clean cell has 258 atoms and is 12.2 × 12.2 Å in the plane. It repeats 18 Å of Si and 12 Å of amorphous SiO₂, with no vacuum. In the plane the Si has r²SCAN's lattice constant (a = 5.444 Å). The film is one small, fully bonded network of about 2.3 g/cm³, which stands in for the glass. The channel's atoms with one, two and three bonds to O number 2, 6 and 2 at interface 1, and 4, 5 and 2 at interface 2. The cell is one of 48 networks that were annealed by switching bonds under a model of springs, with six H atoms on chosen sorts of site. The learned potential PET-MAD relaxed the lowest, and r²SCAN chose among eight for a low energy, a clean gap, a small field in the channel and a usual density. The cell was aged until 47 anneals and pushes with PET-MAD proposed nothing that r²SCAN put 0.01 eV lower. r²SCAN then relaxed its atoms and its period. A real interface has many local structures, and this is only one.", "method": "XPS binding energies by ΔSCF in VASP 6.6.1, with plane waves to 420 eV and PAW potentials, in the screened hybrid HSE06, the meta-GGA r²SCAN and the GGA PBEsol, each self-consistent. A binding energy is the total energy with one core electron taken from one atom, less the ground state's, with the atoms held. The valence electrons relax about the hole. The hole is spherical and has no spin, and the other core electrons are frozen, so there are no multiplets, spin–orbit splittings, satellites or widths. The structures were relaxed beforehand in our DFT code's HSE06. The runs have the one k-point (¼, ¼, ¼). The electron leaves the cell, and the hole's periodic images are removed by this study's own solution of Komsa and Pasquarello's model, with the layers' calculated optical permittivities. That leaves a lone hole at its nearest interface, with the thick layer on each side going on for ever, and with any layer of under 8.5 Å between them as it is. No layer has free carriers. The defect has the lowest form that a search found near its site, from starts that were built by rule or proposed by learned potentials. It's named as it was built, and its bonds show what it became. Only a few of the added and near atoms have a hole. Most near ones were picked for a bond to an added atom or for the largest change of their potential in our DFT code, so they aren't typical. Each charge has the spin that a search for lower electronic states found in our DFT code, and keeps it with the hole. Of the charges that stayed at the defect, those given are up to three that HSE06 has lowest as the Fermi level crosses the gap of Si, with the one at its top, and the neutral one of a bare O vacancy. None under −4 was tried, and those over +4 only for some impurities and added protons. The defect's own images are removed by that model too, with static permittivities, and its cell is lined up with the clean stack at the far atoms. The PAW files are H, O, S_GW and Si_GW. VASP's warning from BRMIX comes once, as a charged cell's run starts from neutral atoms' densities, and is harmless there. Where mixing didn't settle, a run went on by direct minimisation, and any error from FEXCP is that first try's.", "known_errors": "Against measurements, this study's HSE06 values (r²SCAN's at metals) were off on average by 0.32 eV (28.4%) in 55 shifts of atoms at interfaces or defects (with the right sign in 50 of the 51 of 0.3 eV or more), 0.33 eV (12.1%) in 16 shifts between layers (with the right sign in 16 of the 16 of 0.3 eV or more) and 0.42 eV (42% of a typical shift of 1 eV) in 38 lines counted from another element's or from a metal's Fermi level. Our marks are 25% with nine right signs in ten for each of the first two groups, and 0.5 eV for the third. By those, the first misses. Without GeO₂'s values, whose miss led us to change Ge's PAW file, the first group was 0.29 eV (26.6%) off, and the first misses. 49 more measured values have no calculated one. A measured peak's assignment to a bonding is itself often inferred, and some were measured on another shell, as Ga's and Ge's 3d. Of the shifts in the first two groups, Si's 36 were 0.20 eV (10.8%) off; O's 12 were 0.50 eV (32.1%) off. As a test of the frozen core, HSE06's shifts between gas molecules were set against all-electron ΔSCF in PySCF: S 2p was, on average over 2 shifts, 0.52 eV (7%) too large; Si 2p was, on average over 5 shifts, 0.26 eV (12%) too large; O 1s was, on average over 15 shifts, 0.02 eV (1%) off. In r²SCAN, a cell of twice the area moved six shifts in three clean stacks by up to 0.04 eV (4% of a shift of 1 eV), and a 4 × 4 mesh of k-points by up to 0.01. A shift between two layers includes this model's interface dipole. Its error can only be judged from the band offsets, which have the functional's own error too. In our DFT code's HSE06 its barrier for holes from Si into amorphous SiO₂, as a mean over its interfaces, is 0.74 eV (17%) under the median of 4 laboratories' measurements. Over this study's defects the size checks average 0.02, 0.03 and 0.07 eV at charges 0, ±1 and ±2 (about 9, 3 and 6% of the initial-state changes), though far-reaching forms have none. At ±3 and ±4, where few have one, the correction for the defect's images averages 0.4 eV (25%). No higher charge has one, so those are the least sure. ", "conventions": "A shift is positive where the binding energy is higher, and counts from a layer's mean line in the clean stack: Si 2p from that of the Si and O 1s from that of the amorphous SiO₂. A mean line is that of the layer's regular inner atoms, with their mean initial state and the mean screening of up to three of them. A shift's initial-state part is that of the core's Kohn–Sham level in the ground state, and its final-state part is the rest, which comes from how the hole is screened. Each binding energy is calculated as a difference from the same line in a gas, and put on an absolute scale by the measured S 2p₃/₂ at 170.2 eV in H₂S (as given in Jolly, Lawrence Berkeley Laboratory report LBL-2565, 1974), Si 2p at 107.3 eV in SiH₄ (as given in Ozaki, arXiv:1607.05544, 2016) and O 1s at 539.9 eV in H₂O (as given in Huang, J. Chem. Theory Comput., 20, 7990, 2024). A shift uses no measured value. The valence edge of Si is its bulk's, at the layer's middle in the clean stack, in each functional's own bands, and a crystal's includes spin–orbit coupling. Its distance from this cell's last filled level is our DFT code's, with r²SCAN's for PBEsol. A measurement from the Fermi level is higher by that level's height over the edge. An IAO charge is an atom's charge in our DFT code's intrinsic atomic orbitals, in HSE06, without the hole. Atoms keep their numbers in the clean stack. A depth counts from the plane that divides two layers, which an interface's own atoms can lie on either side of. Both interfaces are Si(001) under SiO₂. Added atoms follow the last. A change is an atom's binding energy with the defect, less its own in the clean stack. Places in Å count from the defect's centre, with z across the layers.", "mean_lines_of_the_clean_stack": [{"line": "Si 2p", "layer": "Si", "inner_atoms": 90, "of_which_a_hole_counts_in_the_mean": 1, "shift_eV": "the zero", "Si 2p binding energy from the valence edge of Si, eV": {"HSE06": 99.15, "r²SCAN": 99.29, "PBEsol": 99.62}, "standard_deviation_of_their_initial_state_shifts_in_PBEsol_eV": 0.07, "slope_of_the_layer's_initial_state_shifts_along_z_in_PBEsol_eV_per_nm": 0.03, "part of the line that is screening by the other layers, in the continuum model, eV": 0.02}, {"line": "Si 2p", "layer": "amorphous SiO₂", "inner_atoms": 23, "of_which_a_hole_counts_in_the_mean": 3, "shift_eV": {"HSE06": 4.09, "r²SCAN": 4.21, "PBEsol": 3.82}, "Si 2p binding energy from the valence edge of Si, eV": {"HSE06": 103.24, "r²SCAN": 103.5, "PBEsol": 103.43}, "standard_deviation_of_their_initial_state_shifts_in_PBEsol_eV": 0.13, "slope_of_the_layer's_initial_state_shifts_along_z_in_PBEsol_eV_per_nm": 0.11, "part of the line that is screening by the other layers, in the continuum model, eV": -0.22}, {"line": "O 1s", "layer": "amorphous SiO₂", "inner_atoms": 42, "of_which_a_hole_counts_in_the_mean": 3, "shift_eV": "the zero", "O 1s binding energy from the valence edge of Si, eV": {"HSE06": 532.3, "r²SCAN": 532.63, "PBEsol": 532.79}, "standard_deviation_of_their_initial_state_shifts_in_PBEsol_eV": 0.1, "slope_of_the_layer's_initial_state_shifts_along_z_in_PBEsol_eV_per_nm": 0.11, "part of the line that is screening by the other layers, in the continuum model, eV": -0.22}], "the_same_atoms_in_the_clean_stack": [{"atom": "Si138", "place": "3.1 Å into the amorphous SiO₂ from interface 1", "bonds_angstrom": {"H139": 1.46, "O241": 1.616, "O177": 1.62, "O176": 1.642}, "iao_charge": 1.56, "Si 2p shift, eV": {"HSE06": 3.31, "r²SCAN": 3.43, "PBEsol": 3.08}, "parts_of_PBEsol's_shift_eV": {"initial_state": 0.91, "final_state": 2.17}}, {"atom": "O176", "place": "1.9 Å into the amorphous SiO₂ from interface 1", "bonds_angstrom": {"Si148": 1.635, "Si138": 1.642}, "bond_angles_degrees": [136], "iao_charge": -0.92, "O 1s shift, eV": {"HSE06": -0.65, "r²SCAN": -0.65, "PBEsol": -0.66}, "parts_of_PBEsol's_shift_eV": {"initial_state": -0.01, "final_state": -0.65}}], "with_the_defect": [{"charge": "0", "net_spin_moment_mu_B": 0, "Fermi levels at which our DFT code's HSE06 has it lowest of the charges that stayed at the defect, in eV over the valence edge of Si where that layer comes nearest, in a gap of 1.13 eV": [0.0, 1.13], "place": "3.3 Å into the amorphous SiO₂ from interface 1", "new_bonds_angstrom": {"Si138–S259": 2.12, "S259–H260": 1.35}, "atoms_with_a_hole": [{"atom": "S259", "which": "added", "place": "2.7 Å into the amorphous SiO₂ from interface 1", "bonds_angstrom": {"H260": 1.345, "Si138": 2.123}, "bond_angles_degrees": [91], "iao_charge": -0.3, "S 2p₃/₂ binding energy from the valence edge of Si, eV": {"HSE06": 163.04, "r²SCAN": 163.31, "PBEsol": 163.46}}, {"atom": "Si138", "which": "bonded to the added S", "place": "3.2 Å into the amorphous SiO₂ from interface 1", "bonds_angstrom": {"O241": 1.606, "O177": 1.612, "O176": 1.63, "S259": 2.123}, "iao_charge": 1.59, "Si 2p shift, eV": {"HSE06": 3.74, "r²SCAN": 3.85, "PBEsol": 3.47}, "parts_of_PBEsol's_shift_eV": {"initial_state": 1.58, "final_state": 1.89}, "change_eV": {"HSE06": 0.42, "r²SCAN": 0.42, "PBEsol": 0.4}, "parts_of_PBEsol's_change_eV": {"initial_state": 0.67, "final_state": -0.27}}, {"atom": "O176", "which": "2.8 Å from the defect's centre", "place": "1.9 Å into the amorphous SiO₂ from interface 1", "bonds_angstrom": {"Si138": 1.63, "Si148": 1.646}, "bond_angles_degrees": [136], "iao_charge": -0.91, "O 1s shift, eV": {"HSE06": -0.46, "r²SCAN": -0.47, "PBEsol": -0.48}, "parts_of_PBEsol's_shift_eV": {"initial_state": 0.22, "final_state": -0.7}, "change_eV": {"HSE06": 0.19, "r²SCAN": 0.19, "PBEsol": 0.18}, "parts_of_PBEsol's_change_eV": {"initial_state": 0.23, "final_state": -0.05}}], "near_atoms_angstrom": {"S259": [-0.52, -0.3, -0.58], "H260": [-0.94, -0.01, 0.67], "Si138": [1.45, 0.31, -0.09], "O177": [1.35, 1.46, 1.04], "H141": [-0.14, -2.39, 0.28], "O241": [2.26, -0.94, 0.53], "O176": [2.21, 0.9, -1.4], "O140": [-0.16, -3.23, 0.76], "O247": [-1.25, 3.09, -0.78], "O256": [-0.77, 1.91, -3.06], "Si157": [2.34, 2.24, 2.05], "O249": [-0.31, 0.91, 3.77], "O182": [0.31, -0.24, -3.89], "O207": [1.17, 3.27, -1.97], "Si167": [3.25, -1.85, 1.41], "Si148": [2.56, 2.4, -2.0], "O213": [-3.6, 1.95, -0.06], "O246": [-2.87, 1.32, 3.28], "O223": [-2.91, -1.94, 3.02], "O208": [3.86, 2.16, 1.47], "O232": [3.6, 3.13, -1.0]}, "PBEsol's initial-state changes of the near atoms' lines, with no hole, eV": {"Si138 2p": 0.67, "O177 1s": 0.19, "O241 1s": 0.12, "O176 1s": 0.23, "O140 1s": -0.07, "O247 1s": 0.0, "O256 1s": -0.01, "Si157 2p": 0.08, "O249 1s": 0.11, "O182 1s": 0.03, "O207 1s": 0.02, "Si167 2p": 0.0, "Si148 2p": 0.11, "O213 1s": 0.05, "O246 1s": 0.08, "O223 1s": 0.06, "O208 1s": 0.06, "O232 1s": 0.06}}], "agreement_of_the_functionals_on_the_changes": {"margin": 0.1, "all methods": {"on_each_atom's_sign": {"agree": 2, "disagree": 0}, "on_each_pair's_order": {"agree": 1, "disagree": 0}}, "r²SCAN against HSE06": {"on_each_atom's_sign": {"agree": 2, "disagree": 0}, "on_each_pair's_order": {"agree": 1, "disagree": 0}, "mean_difference": 0.0, "mean_absolute_difference_as_percent_of_the_mean_size": 0.0, "mean_absolute_difference_in_changes_between_atoms_as_percent_of_their_mean_size": 0.0}, "PBEsol against HSE06": {"on_each_atom's_sign": {"agree": 2, "disagree": 0}, "on_each_pair's_order": {"agree": 1, "disagree": 0}, "mean_difference": -0.015, "mean_absolute_difference_as_percent_of_the_mean_size": 4.9, "mean_absolute_difference_in_changes_between_atoms_as_percent_of_their_mean_size": 4.3}}, "median minutes for one hole on 32 CPUs, with each functional starting from the last one's orbitals": {"PBEsol": 4.7, "r²SCAN": 5.8, "HSE06": 21.3}, "run_times": ["single points of the ground state in VASP, in PBEsol, then r²SCAN, then HSE06, 2 runs (258 to 259 atoms): 2,139 to 2,171 s each on 32 vCPUs (AMD EPYC, Intel Xeon).", "single points with a core hole in VASP, in PBEsol, then r²SCAN, then HSE06, 12 runs (258 to 259 atoms): 1,548 to 3,019 s each on 32 vCPUs (AMD EPYC, Intel Xeon)."]}